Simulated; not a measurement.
{"formula": "Li3Fe2GaO6", "space_group": "P-3m1", "property": "magnetic ground state among collinear orders", "method": {"name": "r²SCAN+U (U = 2.5 eV on Fe)", "program": "dft", "known_error": "On oxides and halides with a U in our tests, it told rightly whether a magnet has a net moment or is an antiferromagnet in 158 of 184, missed measured ordered moments by 0.3 μB on average, and gave an order to 10 of 11 that really have none. Its competing phases and elements may have used any of our builds. Put on one zero, their energies agreed within 0.13 meV per atom in nine of ten, but about one magnetic run in fifty ended in another state."}, "notes": ["The moments are spins alone, and a site's is that within a sphere whose radius is about 0.4 of its atom's shortest bond.", "A label such as O1 counts that element's sites, in the structure's order.", "In our tests on oxides, the gap in r²SCAN with a U missed measured ones by 0.5 eV on average, and was about as often too wide as too narrow."], "caution": "Some of these results are doubtful; see the notes after them.", "values": {"magnetic_order": "antiferromagnetic", "kind_of_order_is_decided_in_this_method": true, "net_moment_μB_per_formula_unit": 0.0, "site_moments_μB": {"Fe": [4.0, -4.0], "O1": [0.33, -0.33], "O2": [0.33, -0.33]}, "list_of_orders": [{"order": "the ground state's order (spins opposed in none of the Fe–Fe pairs at 2.94 Å, none at 5.09 Å, all at 5.14 Å and all at 9.78 Å)", "energy_meV_per_magnetic_atom": -1.5}, {"order": "spins opposed in none of the Fe–Fe pairs at 2.94 Å, none at 5.09 Å, all at 5.14 Å and none at 9.78 Å", "energy_meV_per_magnetic_atom": -1.5}, {"order": "spins opposed in none of the Fe–Fe pairs at 2.94 Å, none at 5.09 Å, none at 5.14 Å and all at 9.78 Å", "energy_meV_per_magnetic_atom": 0.0}, {"order": "parallel spins", "energy_meV_per_magnetic_atom": 0}]}, "structure": {"cell": {"a": 2.939, "c": 14.483}, "sites": [["Li", "1a", 0, 0, 0], ["Li", "2d", "1/3", "2/3", 0.3347], ["Fe", "2d", "1/3", "2/3", 0.8326], ["Ga", "1b", 0, 0, 0.5], ["O", "2c", 0, 0, 0.2449], ["O", "2d", "1/3", "2/3", 0.09], ["O", "2d", "1/3", "2/3", 0.5738]], "relaxed_in": "r²SCAN+U (U = 2.5 eV on Fe)", "starting_structure": "a calculated one, made by putting other elements into a structure from the Materials Project or the Crystallography Open Database and relaxing it with the learned potential PET-OMat"}, "ground_state": {"method": "r²SCAN+U", "program": "dft", "energy_above_hull_meV_per_atom": 32}, "notes_on_the_results": {"notes": ["By their coarse meshes of k-points, the list's energies can be several meV off.", "Spins are parallel out to 5.09 Å, and opposed in all of the Fe–Fe pairs at 5.14 Å and in none at 5.88 Å. The spins form alternating (001) layers, 4.8 to 9.6 Å apart.", "This is the lowest state found from ten collinear starts. The list's distances and energies, per Fe, are from rougher runs with fewer k-points, on the structure relaxed from parallel spins. With the full k-points, and relaxed only where that promised a gain, this state lies 1.5 meV per Fe below parallel spins. Relaxing this order promised next to no gain, so its structure is the one to which the parallel start relaxed. The list leaves out further states, from +19.5 up."]}}